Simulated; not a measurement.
{"formula": "BaCuZn", "space_group": "C2/m", "property": "electric field gradients and quadrupole couplings", "method": {"name": "r²SCAN", "program": "dft", "known_error": "In our tests on 74 crystals, 83 quadrupole couplings of various elements lay typically 10% from the measured ones, and within 25% four times in five, though small ones can be far off."}, "notes": ["The gradients are for atoms at rest. Vzz is the tensor's principal value of largest size. A coupling is the size of eQVzz/h, for the isotope's tabulated quadrupole moment Q (Stone, IAEA, INDC(NDS)-0833, 2021)."], "caution": "Some of these results are doubtful; see the notes after them.", "structure": {"cell": {"a": 11.727, "b": 4.234, "c": 7.353, "beta": 124.41}, "sites": [["Ba", "4i", 0.0747, 0, 0.2996], ["Cu", "4i", 0.3711, 0, 0.3107], ["Zn", "4i", 0.2636, 0, 0.9014]], "relaxed_in": "r²SCAN", "starting_structure": "a guess, made by putting other elements into a known structure and scaling its cell"}, "values": {"sites": {"Ba": {"Vzz_1e21_V_per_m2": 6.41, "asymmetry": 0.92, "isotope": "137Ba", "quadrupole_coupling_size_MHz": 36.6, "highest_NQR_line_MHz": 20.7}, "Cu": {"Vzz_1e21_V_per_m2": 4.25, "asymmetry": 0.82, "Vzz_axis": "at 59° to its shortest bond (to Zn)", "isotope": "63Cu", "quadrupole_coupling_size_MHz": 22.6, "highest_NQR_line_MHz": 12.5}, "Zn": {"Vzz_1e21_V_per_m2": 4.38, "asymmetry": 0.3, "isotope": "67Zn", "quadrupole_coupling_size_MHz": 12.9, "highest_NQR_line_MHz": 3.81}}}, "ground_state": {"method": "r²SCAN", "program": "dft", "energy_above_hull_meV_per_atom": 48, "magnetic_order": "none"}, "notes_on_the_results": {"notes": ["By Löwdin's projections, Cu's d orbitals hold 9.79 electrons, and dxy + dx²−y² − (dxz + dyz)/2 − dz² is 0.00, with z along the axis of Vzz. These counts move charge from anions to cations, so they compare only between sites with like neighbours, and to about 0.03 electron. A positive imbalance makes Vzz more positive, but uneven p orbitals, which aren't counted, often outweigh it.", "At Ba and Zn, a coarser mesh of k-points may change the gradient by up to a quarter, or by 0.04 × 10²¹ V/m² where it is small.", "Where the asymmetry is near 1, Vzz's sign and axis say little.", "The remaining notes are on the crystal's structure and ground state.", "The crystal's relaxation moved far from the starting structure."]}, "run_times": {"this_property": ["r²SCAN single point with electric field gradients, 2 runs (6 atoms): 31 s (2,673 k-points) and 31 s (1,323 k-points) on 16 vCPUs (Intel Xeon).", "r²SCAN single point (6 atoms, 672 k-points): 49 s on 4 vCPUs (Intel Xeon).", "Together these used 20 vCPU-minutes."]}}